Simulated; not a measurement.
{"material": "amorphous Ge₀.₆Al₀.₄O₁.₃₁N₀.₃₃ on 4H-SiC", "family": "amorphous insulators on GaN and silicon carbide", "design": {"channel": "4H-SiC", "host": "Ge", "guest": "Al", "share": 0.4, "nitrogen": 0.2}, "what": "band alignment of amorphous Ge₀.₆Al₀.₄O₁.₃₁N₀.₃₃ on 4H-SiC(0001)", "method": "The line-up is the mean of 10 stacks in r²SCAN, and the insulator's edges are the median of 6 vibrating cells in dielectric-dependent PBE0. All were quenched with the learned potential PET-MAD. The channel's edges are HSE06's, with spin–orbit coupling. The code is our DFT code, but for the channel's lattice and spin–orbit shift and the permittivity, which are VASP's. The interfaces are abrupt, with no interlayer. A stack has a gap if r²SCAN gives it over 0.3 eV at its one k-point. The others are averaged in, and the barriers are unsound if they are the majority. The optical permittivity is from r²SCAN in VASP.", "check_against_measurements": {"summary": "Barriers for holes were compared with 18 photoemission values from three groups, mostly of simple oxides on GaN. A change of insulator within one group's values was 0.63 eV off, against 1.03 eV for predicting no change, but among the metal oxides alone it was hardly better than predicting no change. Barriers for electrons failed the same check (1.6 eV off, no better than no change), and oxynitrides, the interface's own dipole and the other properties are unchecked.", "properties": {"barrier for holes": {"bar": "missed, with an error in a change of 0.63 eV, where 0.5 was allowed and predicting no change gives 1.03", "least_change_taken_as_resolved": "0.65 eV"}}, "failed": {"barrier for electrons": "an error in a change of 1.63 eV, against a bar of 0.50 and 1.60 for predicting no change"}}, "known_limit": "Against 12 measured cases on GaN and SiC, ten of this method's conduction edges were within about 0.8 eV, as often high as low. MgO's was about 3 eV too low, and that of an oxide of Al and Ti 1.5 eV too high. So a change in the barrier for electrons between insulators was no better than predicting none.", "caveats": ["By our own rule, a cell is partly crystallised if its cations' strongest Bragg peak is over half a perfect crystal's. Glassy ones have 0.15 to 0.4 of it, and some lie between.", "The hybrid's gaps of these glasses can miss those of real films by about 2 eV either way. Silica's is 9.9 eV against a measured 8.9 (Afanas'ev and Stesmans, 2000), and MgO's barriers on GaN are 2.3 eV for holes and 0.1 for electrons, against a measured 1.2 and 2.8 (Supardan and colleagues, 2019)."], "percent_of_stacks_with_a_gap": 80.0, "channel_gap_ev": 3.137, "values": {"electron_barrier_ev": 0.278, "hole_barrier_ev": 2.099, "insulator_gap_ev": 5.514, "density_g_cm3": 3.591, "optical_permittivity": 2.921}, "standard_errors_of_sampling": {"electron_barrier_ev": 0.173, "hole_barrier_ev": 0.172, "insulator_gap_ev": 0.084, "density_g_cm3": 0.046, "optical_permittivity": 0.043}, "partly_crystallised_but_counted_with_the_rest": {"stacks": "0 of 10", "cells_of_the_glass": "0 of 6"}, "definitions": "The barrier for holes is the channel's valence edge less the insulator's, and that for electrons is the insulator's conduction edge less the channel's. By our own rule, the glass's valence edge passes over one filled level for every 20 anions, which in oxides usually puts it 0.2 to 0.7 eV under the highest, and with nitrogen can put it further. Its conduction edge passes over up to as many empty levels that are spread over fewer than ten atoms.", "run_times": ["r²SCAN and HSE06 on the channel's crystal in our DFT code (8 atoms): 8 s on 16 vCPUs (Intel Xeon).", "melt, quench and vibrations of the glass with PET-MAD, 6 runs (119 atoms): 2,184 to 2,567 s each on 4 vCPUs (AMD EPYC).", "r²SCAN relaxation of the glass in our DFT code, 6 runs (119 atoms): 237 to 521 s each on 16 vCPUs (Intel Xeon).", "levels of the glass in our DFT code, once with HSE06 and twice with dielectric-dependent PBE0, 6 runs (119 atoms): 256 to 928 s each on 16 vCPUs (AMD EPYC, Intel Xeon).", "melt and quench of the insulator on the channel with PET-MAD, 10 runs (292 atoms): 1,100 to 2,291 s each on 16 vCPUs (AMD EPYC).", "r²SCAN relaxation of the stack in our DFT code, 10 runs (388 atoms): 215 to 598 s each on 16 vCPUs (AMD EPYC, Intel Xeon)."]}